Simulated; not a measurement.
{"formula": "LiAcHf2N4", "space_group": "Cmcm", "property": "Bader charges", "method": {"name": "r²SCAN, with Bader's analysis of the density", "program": "our DFT code", "known_error": "In our tests on over 100 crystals, our DFT code's and VASP's mean charges of an element differed by 0.01 e in the median, and by about 0.3 e at most, in perchlorates, where our DFT code's match a calculation with all the electrons."}, "notes": ["Sites are numbered by element in the order of the structure's list, and are given only where an element's atoms differ by 0.05 e or more.", "A Bader charge is not an oxidation state: in a salt it's usually smaller, and in an alloy it also counts how the atoms share the space.", "Our own script averages the atoms' charges, and gives any maximum of the density on a bond between two like atoms of a non-metal or metalloid to those atoms.", "The values leave out spin–orbit coupling."], "caution": "The crystal's structure or ground state is in some doubt; see the notes after the results.", "values": {"mean_charges_e": {"Li": 0.84, "Ac": 2.0, "Hf": 2.37, "N": -1.89}, "charges_of_unlike_sites_e": {"N1": -1.88, "N2": -1.93, "N3": -1.88}, "mean_basin_volumes_Å3": {"Li": 2.4, "Ac": 20.2, "Hf": 10.9, "N": 14.4}}, "structure": {"cell": {"a": 3.335, "b": 10.957, "c": 11.166}, "sites": [["Li", "4c", 0, 0.1657, 0.25], ["Ac", "4c", 0, 0.8964, 0.25], ["Hf", "8f", 0, 0.3643, 0.5573], ["N", "4a", 0, 0, 0], ["N", "4c", 0, 0.5743, 0.25], ["N", "8f", 0, 0.2595, 0.1055]], "relaxed_in": "r²SCAN", "starting_structure": "a calculated one from the Alexandria database"}, "ground_state": {"method": "r²SCAN", "program": "our DFT code", "energy_above_hull_meV_per_atom": 0, "magnetic_order": "none"}, "notes_on_the_results": {"notes": ["The remaining notes are on the crystal's structure and ground state.", "In r²SCAN, a gap as narrow as this crystal's is often half the real one, or less."]}, "run_times": {"this_property": ["Our DFT code, r²SCAN single point with Bader charges (16 atoms, 192 k-points): 54 s on 4 vCPUs (Intel Xeon)."]}}